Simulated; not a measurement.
{"formula": "LiBiSnCl6", "space_group": "P-31c", "property": "band gap", "method": {"name": "HSE06, without phonons or spin–orbit coupling, but for the values that name the coupling", "program": "dft", "known_error": "In our tests on 56 compounds of Tl, Pb or Bi, HSE06 without spin–orbit coupling missed the measured gap by 0.5 eV on average, and was usually too wide."}, "notes": ["The change that spin–orbit coupling makes to the gap is from HSE06 made self-consistent with it.", "In our tests on 16 gaps under 4 eV, HSE06 with the coupling was 0.2 eV narrower than measured on average, and it can be 1 eV narrower in an ionic crystal."], "structure": {"cell": {"a": 6.694, "c": 12.317}, "sites": [["Li", "2c", "1/3", "2/3", 0.25], ["Bi", "2d", "2/3", "1/3", 0.25], ["Sn", "2b", 0, 0, 0], ["Cl", "12i", 0.0176, 0.3603, 0.1284]], "relaxed_in": "r²SCAN+rVV10", "starting_structure": "a calculated one from the Alexandria database"}, "values": {"band_gap_eV": 3.34, "gap_type": "direct", "valence_top_at": "Γ", "conduction_bottom_at": "Γ", "least_direct_gap_eV": 3.34, "band_gap_with_spin_orbit_eV": 2.28, "least_direct_gap_with_spin_orbit_eV": 2.28}, "ground_state": {"method": "r²SCAN+rVV10", "program": "dft", "energy_above_hull_meV_per_atom": 27, "band_gap_eV": 2.88, "band_gap_with_spin_orbit_eV": 1.85, "magnetic_order": "none"}, "run_times": {"this_property": ["HSE06 single point with band energies (18 atoms, 32 k-points, bands at 3 k-points): 55 s on 16 vCPUs (Intel Xeon).", "HSE06 single point (18 atoms, 12 k-points): 12 s on 16 vCPUs (Intel Xeon).", "HSE06+SOC single point (18 atoms, 12 k-points): 2.0 min on 16 vCPUs (Intel Xeon).", "Together these used 50 vCPU-minutes."]}}